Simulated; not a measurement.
{"formula": "Li4SrYb2P4", "space_group": "Immm", "property": "orbital make-up of the electronic states", "method": {"name": "r²SCAN, with Löwdin's projections of the states", "program": "our DFT code", "known_error": "In our tests on 61 crystals, our DFT code and VASP agreed within 0.05 eV on a centre and 1 point on a share nine times in ten, but another choice of orbitals often changes a share by 10 to 60% of itself, and typically moves a centre by 0.1 eV, or by 0.3 for an early metal's d and 0.7 for a metal's p."}, "notes": ["Our DFT code projects the states on free atoms' orbitals, made orthogonal by Löwdin's method, and our own script averages over energy, so counts and shares are approximate.", "A shell's centre is the mean energy of the middle 80% of its filled states, over all its element's atoms, and its marks are the means around their 10% and 90% points. Its count includes its share of the bonds, so a formally empty shell has one too.", "Energies are from the Fermi level, and states are counted down to −12 eV, or −17 for Yb 5d and P 3p. A shell may have gaps between its marks, so its centre is a mean and needn't be a level. Weight in a distant band can pull a mark far out, and the centre too.", "Densities of states are of both spins, and are converged to about 5%, except beside narrow peaks and in dips. Those at the Fermi level are averaged over about 0.1 eV, so beside a steep edge they take in its tail.", "The rest of the states lies in shells that aren't named, such as most elements' outer s, or in no orbital, as between the atoms. Most metals' empty p shells aren't projected on, so their neighbours' counts and shares take in part of that weight.", "The empty d shell of Sr is projected on for the shares, and not for the counts.", "The d shells of Sr and Yb are wide enough to take in part of the neighbours' states, so their weight in the filled states and at the Fermi level can be too high.", "These states are calculated without spin–orbit coupling, which would split Yb 4f.", "The remaining notes are on the crystal's structure and ground state.", "r²SCAN binds trivalent Yb too weakly, by about 0.6 eV for each Yb atom beyond its usual error, and divalent YbCl₂ by 0.4, in our tests against measurement.", "r²SCAN puts ytterbium's filled 4f states too high, which often closes a gap, and then makes its magnetic order unreliable."], "caution": "The crystal's structure or ground state is in some doubt; see the notes after the results.", "structure": {"cell": {"a": 4.121, "b": 6.988, "c": 13.971}, "sites": [["Li", "8l", 0, 0.3068, 0.3216], ["Sr", "2a", 0, 0, 0], ["Yb", "4j", 0.5, 0, 0.3756], ["P", "4h", 0, 0.17, 0.5], ["P", "4i", 0, 0, 0.2223]], "relaxed_in": "r²SCAN", "starting_structure": "a calculated one from the Open Quantum Materials Database"}, "values": {"filled_shells": {"Yb 5d": {"electrons_per_atom": 1.9, "centre_eV": null, "lower_mark_eV": null, "upper_mark_eV": -1.6}, "Yb 4f": {"electrons_per_atom": 13.7, "centre_eV": -0.42, "lower_mark_eV": -0.6, "upper_mark_eV": -0.2}, "P 3p": {"electrons_per_atom": 4.3, "centre_eV": -2.93, "lower_mark_eV": -4.6, "upper_mark_eV": -1.6}}, "states_at_the_fermi_level_per_eV_per_atom": 0.52, "mean_states_per_eV_per_atom_in_ranges_from_the_fermi_level": {"−1.5 to 0 eV": 1.74, "−0.3 to 0 eV": null, "0 to 0.3 eV": 0.18, "0 to 1.5 eV": 0.22}, "shares_at_the_fermi_level_percent": {"Yb 4f": 89, "P 3p": 5, "Sr 4d": 3, "Yb 5d": 1, "the rest": 2}, "states_at_the_fermi_level_per_eV_per_atom_of_its_element": {"Sr 4d": 0.19, "Yb 5d": 0.04, "Yb 4f": 2.52, "P 3p": 0.066}}, "ground_state": {"method": "r²SCAN", "program": "our DFT code", "energy_above_hull_meV_per_atom": 38, "magnetic_order": "ferromagnetic", "kind_of_order_is_decided_in_this_method": false}, "notes_on_the_results": {"notes": ["Part of Yb 5d lies far down, among the s bands, which pull its lower mark down to −10.7 eV, and can pull its centre too, which comes out at −4.48 eV, so neither is given as a value.", "No value is given for the mean density of states from −0.3 to 0 eV, since the k-mesh may be too coarse for it.", "Within 1.5 eV of the Fermi level the density of states, per eV and atom and averaged over about 0.1 eV, is highest (7.82) at −0.45 eV. It stays above half of that from −0.58 to −0.33 eV. Unaveraged, it is under 0.002, as in a gap or a very light band, from about −1.03 to −0.78 eV.", "The remaining notes are on the crystal's structure and ground state.", "The magnetic order is undecided, since the lowest states are too close to rank with confidence. DFT often gives a metal weak moments that the real one lacks, so this one's may not be real.", "Spin–orbit coupling takes the ground state's largest spin moment from 0.19 to 0.10 μB.", "Its moment on Yb probably comes from its 4f states lying too high, since divalent Yb has none."]}, "run_times": {"this_property": ["Our DFT code, r²SCAN single point with density of states, 2 runs (11 atoms, 9×9×9 k-mesh, 17×17×17 k-mesh for the density of states, spin-polarised): 2.8 to 3.2 min each on 16 vCPUs (Intel Xeon).", "Of these, the runs added for the analysis of the shells (methods run: r²SCAN) used 51 vCPU-minutes.", "Of these, the runs added for the analysis of the Fermi level (methods run: r²SCAN) used 45 vCPU-minutes.", "A calculation may also rest on runs that weren't added for it."]}}